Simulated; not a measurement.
{"material": "amorphous Hf₃₁Si₂₅Al₂₂Y₂₂ oxide", "family": "amorphous high-κ oxides", "design": {"base": "Al", "second": "Hf", "second_percent": 31, "third": "Si", "third_percent": 25, "fourth": "Y", "fourth_percent": 22, "nitrogen": 0}, "nominal_atomic_percent": {"Al": 7.91, "Hf": 11.15, "O": 64.03, "Si": 8.99, "Y": 7.91}, "method": "One cell of this glass, which learned potentials quenched from the melt and DFT then relaxed. One cell's values scatter about the glass's. Springs kept the hot anions from pairing. So fast a quench leaves more disorder than a real glass has, and the composition may really crystallise or unmix. VASP then calculated the cells in r²SCAN+rVV10 at one k-point, without spin. A learned potential proposes how the ions follow a strain or a field, and directions in which it slides are pinned. That can leave one cell's modulus a fifth too high. The moduli are Voigt's averages, an upper bound. Neighbours are counted within 1.32 times the cation's usual distance to its three nearest anions, and their means are over the cations. The mean bond length averages each kind of bond's median. The formation energy is from the elements' crystals and molecules, with no correction. The electrons' responses are plain r²SCAN's. The spectrum is of independent electrons on a finer mesh, with the empty bands raised by HSE06's shift. Tauc's line is fitted where α is 30,000 to 200,000 per cm, and no gap is given where it ends well below the cells' lowest transitions. The index is at 633 nm, from ε∞ in a finite field, with that spectrum's dispersion.", "check_against_measurements": {"summary": "Against measurements on dense films and bulk glasses of oxides and oxynitrides, this method's mean error, and its root-mean-square error in a change, were: density 1% low and 5% (45 cases); Young's modulus 18% low and 21% (29 cases); index 1% high and 3% (34 cases); dielectric constant κ 3% low and 37% (76 cases); Tauc gap 13% low and 23% (31 cases, and 1 with no value). Over amorphous materials of all sorts, they were 1% high and 2% for 50 bond lengths, and 1% high and 13% for 53 coordination numbers. No formation energy or thermal conductivity was compared.", "properties": {"density": {"bar": "met", "least_change_taken_as_resolved": "12%"}, "Young's modulus": {"bar": "missed, with an error in a change of 21% (23% among films), against a bar of 11% and 64% for predicting no change", "least_change_taken_as_resolved": "26%"}, "refractive index": {"bar": "missed, with an error in a change of 4.1% among films, against a bar of 3.5% and 19% for predicting no change", "least_change_taken_as_resolved": "7%"}, "dielectric constant κ": {"bar": "missed, with an error in a change of 37% (45% among films), against a bar of 15% and 90% for predicting no change", "least_change_taken_as_resolved": "57%"}, "Tauc gap": {"bar": "missed, with an error in a change of 23%, against a bar of 9% and 39% for predicting no change", "least_change_taken_as_resolved": "26%"}, "mean bond length": {"bar": "missed, with an error in a change of 2.7% among films, against a bar of 2% and 22% for predicting no change", "least_change_taken_as_resolved": "4%"}, "mean coordination number": {"bar": "missed, with an error in a change of 13% (15% among films), against a bar of 10% and 69% for predicting no change", "least_change_taken_as_resolved": "17%"}}}, "atoms_in_the_cell": {"Al": 8, "Hf": 11, "O": 64, "Si": 9, "Y": 8}, "density_g_per_cm3": 5.555, "youngs_modulus_gpa": 125.422, "mean_coordination": 5.5, "mean_bond_length_angstrom": 2.026, "formation_energy_ev_per_atom": -3.47, "static_dielectric_constant": 12.436, "refractive_index": 1.845, "tauc_gap_ev": 5.79, "bulk_modulus_gpa": 78.845, "shear_modulus_gpa": 50.783, "electronic_dielectric_constant": 3.33, "hse06_gap_between_levels_at_gamma_ev": 5.633, "failures": [], "structure_from_the_learned_potential": {"cubic_cell_side_angstrom": 10.791, "positions_angstrom": {"Al": [[7.553, 5.536, 4.836], [6.52, 6.198, 7.534], [5.928, 2.715, 9.396], [0.769, 8.611, 1.151], [4.91, 1.118, 6.669], [10.153, 0.226, 8.425], [1.388, 3.885, 2.44], [2.814, 5.825, 5.261]], "Hf": [[0.466, 3.489, 6.518], [7.603, 4.078, 1.492], [4.928, 3.876, 4.17], [3.983, 3.151, 0.999], [3.753, 3.688, 7.684], [1.847, 5.746, 10.42], [8.59, 9.945, 2.914], [8.847, 5.177, 9.395], [5.249, 5.722, 10.132], [6.421, 0.065, 0.739], [3.33, 7.692, 8.036]], "O": [[5.875, 6.937, 1.029], [4.899, 5.508, 8.032], [3.629, 10.713, 2.969], [7.948, 7.963, 2.382], [9.156, 3.386, 10.631], [9.382, 7.108, 8.866], [3.044, 3.257, 2.908], [7.494, 9.43, 7.498], [1.051, 5.219, 5.485], [1.944, 9.837, 0.844], [7.719, 4.798, 7.718], [8.016, 9.65, 4.901], [5.626, 3.436, 2.211], [8.908, 3.456, 2.79], [6.767, 6.641, 5.89], [7.59, 1.814, 0.879], [10.436, 8.523, 10.588], [3.849, 10.644, 5.778], [1.681, 3.822, 0.672], [2.895, 7.244, 6.208], [10.622, 9.103, 2.615], [5.296, 0.03, 8.205], [9.286, 5.597, 4.753], [3.424, 1.652, 7.67], [0.566, 2.516, 3.192], [0.225, 7.541, 4.643], [4.557, 2.107, 4.954], [5.634, 2.72, 7.596], [9.306, 0.909, 3.432], [6.607, 9.431, 9.954], [0.058, 5.116, 9.826], [6.528, 4.09, 10.415], [6.741, 3.952, 5.081], [7.512, 1.947, 9.039], [0.957, 1.011, 8.523], [8.285, 10.037, 0.919], [9.106, 0.568, 6.979], [6.921, 5.651, 3.1], [9.679, 2.879, 5.252], [5.426, 7.963, 3.322], [5.221, 1.62, 10.613], [2.258, 8.329, 3.201], [4.474, 10.031, 0.605], [1.088, 10.157, 4.755], [3.801, 5.205, 0.907], [3.618, 4.374, 5.837], [10.669, 9.366, 8.087], [2.809, 9.525, 8.367], [4.149, 3.696, 9.728], [9.887, 3.333, 7.96], [6.925, 6.595, 9.296], [6.558, 10.63, 2.705], [1.788, 3.936, 8.123], [3.56, 6.817, 9.859], [1.442, 1.946, 5.911], [5.298, 8.169, 7.909], [1.554, 7.027, 1.018], [1.319, 7.224, 8.855], [2.879, 1.356, 0.836], [0.631, 5.35, 3.019], [6.633, 0.688, 6.001], [9.691, 0.946, 9.974], [3.754, 5.691, 3.779], [8.391, 5.726, 0.568]], "Si": [[3.207, 10.629, 1.43], [8.48, 1.936, 10.328], [6.574, 7.149, 2.516], [9.778, 2.418, 3.674], [7.901, 10.451, 6.303], [0.909, 8.816, 3.895], [6.143, 9.458, 8.398], [10.711, 8.034, 9.023], [10.782, 5.952, 4.384]], "Y": [[0.46, 2.871, 9.742], [7.864, 2.8, 6.78], [3.63, 7.085, 2.151], [2.536, 1.415, 4.141], [8.124, 7.952, 0.005], [5.334, 9.915, 4.335], [3.451, 0.438, 9.488], [1.822, 10.655, 6.778]]}}, "structure_relaxed_by_dft": {"cubic_cell_side_angstrom": 10.76, "positions_angstrom": {"Al": [[7.515, 5.523, 4.834], [6.474, 6.244, 7.496], [5.909, 2.696, 9.372], [0.746, 8.576, 1.12], [4.905, 1.127, 6.649], [10.142, 0.211, 8.412], [1.39, 3.884, 2.447], [2.803, 5.823, 5.218]], "Hf": [[0.462, 3.503, 6.53], [7.59, 4.062, 1.487], [4.908, 3.88, 4.146], [3.967, 3.134, 0.994], [3.746, 3.691, 7.657], [1.842, 5.712, 10.37], [8.57, 9.914, 2.907], [8.799, 5.134, 9.342], [5.24, 5.705, 10.107], [6.385, 0.049, 0.749], [3.332, 7.644, 8.003]], "O": [[5.875, 6.909, 1.018], [4.852, 5.53, 7.998], [3.613, 10.692, 2.965], [7.941, 7.93, 2.386], [9.129, 3.352, 10.622], [9.347, 7.056, 8.795], [3.046, 3.253, 2.909], [7.499, 9.415, 7.498], [1.047, 5.21, 5.474], [1.915, 9.808, 0.821], [7.667, 4.817, 7.646], [8.025, 9.608, 4.895], [5.612, 3.429, 2.191], [8.891, 3.448, 2.788], [6.702, 6.658, 5.839], [7.553, 1.794, 0.899], [10.399, 8.48, 10.519], [3.835, 10.62, 5.761], [1.691, 3.807, 0.682], [2.88, 7.243, 6.164], [10.591, 9.074, 2.592], [5.277, 0.03, 8.179], [9.244, 5.596, 4.781], [3.414, 1.657, 7.646], [0.578, 2.51, 3.195], [0.224, 7.532, 4.636], [4.552, 2.114, 4.965], [5.621, 2.722, 7.577], [9.282, 0.909, 3.44], [6.573, 9.392, 9.936], [0.041, 5.09, 9.828], [6.557, 4.084, 10.342], [6.714, 3.94, 5.07], [7.489, 1.917, 9.026], [0.979, 0.997, 8.533], [8.263, 10.005, 0.913], [9.116, 0.571, 6.96], [6.903, 5.619, 3.089], [9.66, 2.892, 5.254], [5.404, 7.932, 3.302], [5.192, 1.615, 10.599], [2.264, 8.31, 3.188], [4.444, 9.99, 0.611], [1.086, 10.148, 4.729], [3.794, 5.186, 0.895], [3.591, 4.371, 5.807], [10.652, 9.324, 8.037], [2.81, 9.477, 8.338], [4.169, 3.692, 9.698], [9.84, 3.362, 7.969], [6.907, 6.582, 9.263], [6.54, 10.575, 2.712], [1.792, 3.946, 8.141], [3.56, 6.821, 9.848], [1.433, 1.961, 5.924], [5.309, 8.131, 7.862], [1.539, 7.001, 0.998], [1.317, 7.163, 8.789], [2.843, 1.354, 0.831], [0.603, 5.335, 3.014], [6.636, 0.691, 5.992], [9.672, 0.92, 9.96], [3.743, 5.683, 3.739], [8.373, 5.703, 0.563]], "Si": [[3.171, 10.594, 1.43], [8.454, 1.9, 10.321], [6.564, 7.12, 2.51], [9.759, 2.417, 3.68], [7.908, 10.422, 6.288], [0.91, 8.799, 3.875], [6.132, 9.433, 8.376], [10.675, 7.979, 8.957], [10.735, 5.945, 4.383]], "Y": [[0.459, 2.849, 9.759], [7.831, 2.801, 6.762], [3.624, 7.088, 2.102], [2.534, 1.419, 4.154], [8.11, 7.91, 0.001], [5.31, 9.86, 4.341], [3.408, 0.432, 9.458], [1.819, 10.616, 6.752]]}}, "run_times": ["melt and quench on the learned potential PET-MAD-S 1.6 (with VASP's single points, to correct its pressure), 6 runs (100 to 103 atoms): 5,615 to 7,184 s each on 4 vCPUs (AMD EPYC).", "r²SCAN+rVV10 relaxation in VASP, 6 runs (100 to 103 atoms): 289 to 721 s each on 16 vCPUs (AMD EPYC, Intel Xeon).", "r²SCAN response to a field in VASP, 4 runs (100 atoms): 1,105 to 2,549 s each on 16 vCPUs (AMD EPYC).", "r²SCAN+rVV10 force constants in VASP, 4 runs (100 atoms): 562 to 867 s each on 16 vCPUs (AMD EPYC).", "r²SCAN+rVV10 elastic constants in VASP, 6 runs (100 to 103 atoms): 742 to 1,368 s each on 16 vCPUs (AMD EPYC, Intel Xeon).", "HSE06 levels in VASP, 4 runs (100 atoms): 166 to 385 s each on 16 vCPUs (AMD EPYC).", "r²SCAN optical spectrum in VASP, 4 runs (100 atoms): 705 to 793 s each on 16 vCPUs (AMD EPYC)."]}